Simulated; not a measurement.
{"formula": "PbSn3S4", "space_group": "Pm", "property": "orbital make-up of the electronic states", "method": {"name": "r²SCAN+rVV10, with Löwdin's projections of the states", "program": "our DFT code", "known_error": "In our tests on 61 crystals, our DFT code and VASP agreed within 0.05 eV on a centre and 1 point on a share nine times in ten, but another choice of orbitals often changes a share by 10 to 60% of itself, and typically moves a centre by 0.1 eV, or by 0.3 for an early metal's d and 0.7 for a metal's p."}, "notes": ["Our DFT code projects the states on free atoms' orbitals, made orthogonal by Löwdin's method, and our own script averages over energy, so counts and shares are approximate.", "A shell's centre is the mean energy of the middle 80% of its filled states, over all its element's atoms, and its marks are the means around their 10% and 90% points. Its count includes its share of the bonds, so a formally empty shell has one too.", "Energies are from the valence-band top, and states are counted down to −17 eV. A shell may have gaps between its marks, so its centre is a mean and needn't be a level. Weight in a distant band can pull a mark far out, and the centre too.", "The shares of the highest filled and the lowest empty state are means over any states that are degenerate with them. Those within 0.3 eV can differ, since a flatter band nearby can outweigh that state.", "The rest of the states lies in shells that aren't named, such as most elements' outer s, or in no orbital, as between the atoms.", "These states are calculated without spin–orbit coupling, which would split Pb 6p and Sn 5p, and could mix or swap the make-up of the band edges.", "The remaining notes are on the crystal's structure and ground state.", "The ground state's two gaps alone don't show whether spin–orbit coupling has inverted the bands.", "Without spin–orbit coupling, the gap in r²SCAN+rVV10 of a compound of Pb, Bi or Po can be far wider than the real one, as it is in PbTe and Bi₂Te₃.", "With spin–orbit coupling a gap in r²SCAN+rVV10 is usually too narrow, unless the bands are inverted, so it needn't be nearer the real one than the gap without."], "structure": {"cell": {"a": 6.223, "b": 4.066, "c": 8.326, "beta": 111.25}, "sites": [["Pb", "1a", 0, 0, 0], ["Sn", "1a", 0.4807, 0, 0.5035], ["Sn", "1b", 0.4383, 0.5, 0.9548], ["Sn", "1b", 0.922, 0.5, 0.4535], ["S", "1a", 0.1705, 0, 0.6488], ["S", "1a", 0.6711, 0, 0.1512], ["S", "1b", 0.2183, 0.5, 0.3004], ["S", "1b", 0.7113, 0.5, 0.7886]], "relaxed_in": "r²SCAN+rVV10", "starting_structure": "a calculated one from the Alexandria database"}, "values": {"filled_shells": {"Pb 6s": {"electrons_per_atom": 1.9, "centre_eV": -7.72, "lower_mark_eV": -10.0, "upper_mark_eV": -2.2}, "Pb 6p": {"electrons_per_atom": 1.6, "centre_eV": null, "lower_mark_eV": null, "upper_mark_eV": -1.7}, "Sn 5s": {"electrons_per_atom": 1.8, "centre_eV": -5.84, "lower_mark_eV": -9.9, "upper_mark_eV": -1.0}, "Sn 5p": {"electrons_per_atom": 1.8, "centre_eV": null, "lower_mark_eV": null, "upper_mark_eV": -1.3}, "S 3p": {"electrons_per_atom": 4.6, "centre_eV": -3.2, "lower_mark_eV": -6.5, "upper_mark_eV": -1.2}}, "shares_within_0.3_eV_of_the_valence_band_top_percent": {"S 3p": 49, "Sn 5s": 33, "Sn 5p": 10, "Pb 6s": 3, "Pb 6p": 2, "the rest": 3}, "shares_within_0.3_eV_of_the_conduction_band_bottom_percent": {"Sn 5p": 46, "Pb 6p": 22, "Sn 5s": 14, "S 3p": 8, "Pb 6s": 2, "the rest": 8}, "shares_of_the_highest_filled_state_percent": {"S 3p": 51, "Sn 5s": 35, "Sn 5p": 7, "Pb 6s": 5, "the rest": 2}, "shares_of_the_lowest_empty_state_percent": {"Sn 5p": 48, "Pb 6p": 23, "Sn 5s": 14, "S 3p": 5, "Pb 6s": 2, "the rest": 9}}, "ground_state": {"method": "r²SCAN+rVV10", "program": "our DFT code", "energy_above_hull_meV_per_atom": 17, "magnetic_order": "none"}, "notes_on_the_results": {"notes": ["Part of Pb 6p lies far down, among the s bands, which pull its lower mark down to −13.1 eV, and can pull its centre too, which comes out at −4.71 eV, so neither is given as a value.", "Part of Sn 5p lies far down, among the s bands, which pull its lower mark down to −13.3 eV, and can pull its centre too, which comes out at −4.68 eV, so neither is given as a value."]}, "run_times": {"this_property": ["Our DFT code, r²SCAN+rVV10 single point with density of states (8 atoms, 140 k-points, 980-point k-mesh for the density of states): 57 s on 16 vCPUs (Intel Xeon)."]}}